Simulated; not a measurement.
{"material": "amorphous SiO₂/largely crystalline HfO₂ with an oxide layer of 75% Lu and 25% Ga", "family": "dipole layers between amorphous silica and largely crystalline hafnia", "design": {"dopant": "Ga", "codopant": "Lu", "share": 75}, "added_cations_1e14_per_cm2": {"Ga": 1.81, "Lu": 5.44}, "method": "Learned potentials made this structure. NEP89 quenched the two films, and PET-MAD relaxed them, and then, with every mass set to 25 u, melted the middle of the stack at 5000 K, held it at 3200 K for 4.5 ps, cooled it to 1400 K in 9 ps and then to 100 K, and relaxed it. r²SCAN at 500 eV (PAW, Γ point, dipole correction) then relaxed it for up to 12 steps, towards 0.12 eV/Å. Atoms tagged 0 stayed where the potentials put them, and those tagged 2 moved as one body. The undoped stacks' and crystalline oxides' values were calculated beforehand in the DFT code, with the same PAW files. A threshold shift is the vacuum step of a blank, which is the same stack with a layer of HfO₂, less this stack's.", "check_against_measurements": "This method missed its check: for six elements, differences between mean shifts were 0.32 V off, where 0.25 was allowed and predicting no change gives 0.44. That supports a large change's direction, and not its size. The other quantities are unchecked. No measured shift was compared for Ga. No measured shift was compared for Lu.", "limits": "There is no silicon channel, gate metal or fixed charge, and the layer was put at the interface by hand. The potentials have no explicit long-range electrostatics. PET-MAD's energies favour large dipoles more than r²SCAN's do, so it probably exaggerates differences between layers. The slab's free faces can set its gap. The melt's height is fixed by an assumed volume for each oxide, which the added thickness mostly repeats.", "note": "This is one small glass. Its step scatters from glass to glass by 0.6 to 1.2 V, depending on the layer, so only the mean of many is a prediction. A state's shares are as the DFT code divides it among the atoms, and another division would give other shares.", "zero_of_the_shifts": "The blank only adds HfO₂ to HfO₂, which should shift nothing, yet its vacuum step lies 0.26 ± 0.05 V from that of the stack with no layer, for an unknown cause. So the zero of these shifts is unsure by about that much, and those from the blank were mostly more negative than the measured ones. This layer's mean shift is negative from the blank and positive from the stack with no layer, so the calculation doesn't show which way it moves a threshold.", "threshold_shift_of_all_cells_V": {"mean": -0.138, "standard_error": 0.07, "cells": 128, "mean_from_the_stack_with_no_layer": 0.127}, "r2SCAN": {"vacuum_step_hafnia_less_silica_eV": -1.306, "slab_gap_eV": 4.1, "highest_filled_state_shares": {"O": 0.92, "Si": 0.01, "Hf": 0.02, "Lu": 0.05, "Ga": 0.0}, "lowest_empty_state_shares": {"O": 0.45, "Si": 0.02, "Hf": 0.4, "Lu": 0.06, "Ga": 0.06}, "threshold_shift_V": -0.354, "largest_force_left_eV_per_angstrom": 0.075, "dopants": {"Ga": {"effective_coordination_number": 4.71, "oxygen_bond_angstrom": 1.904, "share_of_its_oxygens_on_Si": 0.1, "share_of_its_oxygens_on_Hf": 1.0}, "Lu": {"effective_coordination_number": 5.4, "oxygen_bond_angstrom": 2.205, "share_of_its_oxygens_on_Si": 0.35, "share_of_its_oxygens_on_Hf": 0.65}}, "Si_O_Si_bridges": 43, "oxygens_on_one_Si": 10, "O_O_bonds": 0}, "structure_from_the_learned_potentials": {"cell_angstrom": [10.5, 10.5, 29.0], "elements": "O O O O O O Si O O O O Si O Si O O O O O O Si Si O O O Si O O Si Si O O Si O O O Si Si O O O Si O Si O Si O O O O O Si Si Si O O Si Si O Si O Si O Si O O O Si O O O Si O Hf Hf O O Hf O Hf Hf O O Hf O O Hf O O O O O Hf Hf Hf O O O O O O Hf O Hf O O O Hf O Hf O Hf Hf Hf O O Hf O O O O O O Hf O O O O O O O O Hf O O O Hf Hf O O Hf Hf O O O O O Lu Ga O O Lu Ga O O Lu Lu O Lu Lu O O O O", "tags": "01110010100100101010101110010100001011001011010001100111001001001101110112221122112222222111111122212222122211122111112121111222112112212122211111111111111111111111", "positions_angstrom": [[5.513, 0.102, 5.773], [9.891, 0.67, 10.164], [10.442, 6.725, 12.574], [5.986, 7.204, 10.817], [1.048, 9.253, 6.536], [4.401, 6.578, 8.661], [4.307, 3.863, 9.897], [0.268, 1.223, 5.732], [4.057, 2.525, 13.761], [9.171, 1.807, 7.718], [7.974, 6.078, 5.604], [5.335, 2.8, 12.767], [6.774, 4.021, 6.582], [9.333, 6.546, 8.345], [6.562, 9.36, 12.367], [2.059, 8.61, 8.85], [9.692, 8.868, 11.271], [5.366, 3.629, 8.664], [9.377, 6.631, 9.979], [2.837, 3.448, 9.223], [5.068, 7.733, 9.595], [8.251, 4.642, 6.382], [3.961, 5.291, 10.585], [5.671, 8.134, 16.204], [5.256, 5.598, 15.398], [6.03, 10.327, 8.787], [4.247, 4.987, 6.619], [6.258, 0.268, 10.291], [10.263, 1.562, 8.87], [2.49, 8.608, 10.387], [8.074, 7.434, 7.791], [4.642, 2.486, 6.365], [9.298, 1.867, 6.098], [9.106, 3.44, 5.66], [0.254, 0.447, 12.66], [2.879, 0.58, 6.272], [5.687, 0.108, 11.804], [2.64, 5.719, 11.458], [4.71, 0.629, 8.246], [7.489, 8.835, 5.677], [0.901, 2.485, 14.04], [4.408, 0.924, 6.656], [2.24, 7.274, 11.223], [0.064, 2.111, 12.734], [7.22, 0.104, 7.733], [4.987, 7.153, 15.07], [5.75, 8.758, 8.55], [9.016, 5.047, 7.771], [2.831, 7.26, 6.716], [1.21, 2.489, 11.519], [1.682, 9.845, 11.042], [1.318, 0.357, 6.652], [1.547, 7.996, 7.443], [1.446, 3.477, 10.18], [2.852, 0.025, 15.112], [1.365, 4.965, 10.756], [7.268, 7.373, 6.357], [4.265, 6.544, 7.039], [4.147, 0.176, 12.14], [5.257, 3.793, 7.051], [1.049, 0.831, 8.189], [6.516, 7.743, 12.261], [5.643, 7.14, 6.397], [7.098, 10.354, 6.121], [4.872, 3.071, 11.225], [4.08, 8.762, 10.373], [0.276, 7.023, 7.725], [0.094, 10.173, 11.232], [8.009, 7.148, 12.299], [0.192, 3.068, 9.276], [8.124, 0.929, 5.46], [9.418, 7.274, 11.479], [0.546, 4.118, 17.863], [0.459, 1.796, 23.11], [0.46, 7.051, 23.108], [5.712, 2.949, 23.531], [9.052, 7.052, 18.948], [5.893, 3.176, 18.242], [9.213, 8.201, 23.532], [9.21, 9.636, 22.004], [0.623, 0.385, 19.313], [6.176, 0.397, 15.008], [2.204, 8.199, 23.534], [7.459, 7.052, 23.113], [7.459, 0.547, 21.523], [3.959, 0.547, 21.521], [2.21, 4.385, 22.011], [5.71, 8.2, 23.54], [9.21, 5.758, 23.481], [5.754, 4.594, 19.906], [5.739, 1.715, 19.715], [0.027, 1.5, 17.72], [7.3, 9.379, 15.849], [10.343, 6.738, 14.566], [7.307, 0.328, 19.422], [9.124, 4.597, 19.913], [7.463, 3.273, 21.716], [3.959, 5.798, 21.526], [0.462, 5.79, 21.528], [0.723, 6.748, 17.715], [0.461, 3.264, 21.719], [3.959, 7.049, 23.112], [5.706, 0.509, 23.478], [2.208, 9.634, 22.003], [2.144, 1.841, 19.408], [0.459, 8.514, 21.71], [2.212, 5.756, 23.482], [5.711, 4.389, 22.007], [7.646, 1.854, 18.165], [3.932, 0.643, 19.394], [4.203, 10.06, 17.587], [5.709, 9.637, 22.009], [9.213, 4.387, 22.01], [7.508, 5.84, 19.387], [5.897, 7.071, 19.094], [9.222, 10.174, 19.858], [2.438, 3.374, 18.113], [3.505, 7.494, 18.224], [2.207, 2.946, 23.539], [5.959, 2.878, 16.223], [3.96, 3.272, 21.722], [7.214, 4.76, 17.739], [2.222, 4.887, 19.756], [4.101, 5.956, 19.353], [5.731, 7.356, 13.614], [9.208, 0.506, 23.476], [3.96, 8.52, 21.723], [0.459, 0.54, 21.525], [4.119, 4.573, 17.945], [7.554, 9.571, 17.756], [7.458, 5.799, 21.528], [6.488, 3.562, 13.641], [9.909, 8.145, 17.394], [9.21, 2.948, 23.536], [5.708, 5.758, 23.481], [5.599, 9.678, 19.794], [7.46, 1.803, 23.106], [0.272, 5.559, 19.226], [7.459, 8.521, 21.722], [2.208, 0.504, 23.475], [3.958, 1.799, 23.107], [7.609, 1.769, 14.273], [2.334, 9.872, 19.931], [8.694, 0.358, 15.441], [0.59, 8.275, 15.582], [8.634, 2.879, 15.648], [8.99, 2.316, 12.822], [3.246, 4.821, 14.888], [5.105, 8.51, 18.206], [6.312, 1.439, 12.555], [1.247, 5.466, 15.074], [2.468, 8.777, 16.471], [8.949, 1.522, 16.921], [4.11, 2.071, 17.903], [0.757, 9.466, 17.903], [4.372, 1.346, 15.898], [7.164, 4.635, 15.596], [8.619, 7.882, 15.713], [0.22, 3.751, 15.727], [2.559, 0.893, 13.284], [3.403, 7.329, 15.11], [2.477, 3.172, 16.121], [2.981, 5.259, 12.917], [9.166, 5.29, 15.169]]}, "structure_after_r2SCAN": {"cell_angstrom": [10.5, 10.5, 29.0], "elements": "O O O O O O Si O O O O Si O Si O O O O O O Si Si O O O Si O O Si Si O O Si O O O Si Si O O O Si O Si O Si O O O O O Si Si Si O O Si Si O Si O Si O Si O O O Si O O O Si O Hf Hf O O Hf O Hf Hf O O Hf O O Hf O O O O O Hf Hf Hf O O O O O O Hf O Hf O O O Hf O Hf O Hf Hf Hf O O Hf O O O O O O Hf O O O O O O O O Hf O O O Hf Hf O O Hf Hf O O O O O Lu Ga O O Lu Ga O O Lu Lu O Lu Lu O O O O", "tags": "01110010100100101010101110010100001011001011010001100111001001001101110112221122112222222111111122212222122211122111112121111222112112212122211111111111111111111111", "positions_angstrom": [[5.513, 0.102, 5.773], [9.903, 0.657, 10.153], [10.552, 6.836, 12.49], [6.065, 7.215, 10.759], [1.048, 9.253, 6.536], [4.401, 6.578, 8.661], [4.316, 3.828, 9.887], [0.268, 1.223, 5.732], [4.222, 2.425, 13.729], [9.171, 1.807, 7.718], [7.974, 6.078, 5.604], [5.439, 2.809, 12.704], [6.774, 4.021, 6.582], [9.333, 6.546, 8.345], [6.788, 9.382, 12.258], [2.059, 8.61, 8.85], [9.665, 8.852, 11.124], [5.366, 3.629, 8.664], [9.388, 6.558, 9.967], [2.837, 3.448, 9.223], [5.082, 7.727, 9.587], [8.251, 4.642, 6.382], [4.018, 5.265, 10.547], [5.963, 8.194, 16.078], [5.503, 5.696, 15.285], [6.03, 10.327, 8.787], [4.247, 4.987, 6.619], [6.31, 0.316, 10.259], [10.263, 1.562, 8.87], [2.507, 8.563, 10.383], [8.074, 7.434, 7.791], [4.642, 2.486, 6.365], [9.298, 1.867, 6.098], [9.106, 3.44, 5.66], [0.214, 0.355, 12.673], [2.879, 0.58, 6.272], [5.851, 0.129, 11.802], [2.735, 5.672, 11.472], [4.71, 0.629, 8.246], [7.489, 8.835, 5.677], [1.021, 2.41, 14.018], [4.408, 0.924, 6.656], [2.286, 7.2, 11.176], [0.127, 2.03, 12.751], [7.22, 0.104, 7.733], [5.184, 7.248, 15.007], [5.75, 8.758, 8.55], [9.016, 5.047, 7.771], [2.831, 7.26, 6.716], [1.266, 2.335, 11.495], [1.69, 9.783, 11.075], [1.318, 0.357, 6.652], [1.547, 7.996, 7.443], [1.48, 3.404, 10.218], [3.056, 0.008, 15.068], [1.435, 4.841, 10.923], [7.268, 7.373, 6.357], [4.265, 6.544, 7.039], [4.317, 0.101, 12.169], [5.257, 3.793, 7.051], [1.049, 0.831, 8.189], [6.611, 7.775, 12.183], [5.643, 7.14, 6.397], [7.098, 10.354, 6.121], [4.877, 3.01, 11.19], [4.092, 8.737, 10.379], [0.276, 7.023, 7.725], [0.093, 10.139, 11.209], [8.071, 7.1, 12.285], [0.207, 3.06, 9.307], [8.124, 0.929, 5.46], [9.454, 7.267, 11.428], [0.923, 4.698, 17.604], [0.75, 1.952, 22.93], [0.75, 7.207, 22.928], [6.003, 3.105, 23.351], [9.304, 7.07, 18.523], [6.109, 3.274, 18.029], [9.504, 8.356, 23.353], [9.501, 9.792, 21.824], [0.902, 0.693, 19.157], [6.369, 0.351, 14.836], [2.495, 8.354, 23.354], [7.75, 7.208, 22.933], [7.75, 0.702, 21.343], [4.249, 0.702, 21.341], [2.5, 4.541, 21.831], [6.0, 8.356, 23.36], [9.5, 5.914, 23.302], [6.041, 4.68, 19.707], [5.983, 1.865, 19.51], [0.349, 2.091, 17.711], [7.543, 9.474, 15.744], [10.48, 6.903, 14.474], [7.574, 0.493, 19.273], [9.476, 4.772, 19.758], [7.754, 3.429, 21.537], [4.25, 5.954, 21.346], [0.753, 5.945, 21.348], [1.272, 7.502, 18.202], [0.752, 3.419, 21.539], [4.25, 7.205, 22.932], [5.997, 0.664, 23.298], [2.499, 9.79, 21.823], [2.456, 2.066, 19.337], [0.75, 8.669, 21.53], [2.503, 5.912, 23.303], [6.002, 4.545, 21.827], [7.958, 2.028, 18.084], [4.19, 0.799, 19.217], [4.551, 10.198, 17.461], [6.0, 9.793, 21.829], [9.504, 4.543, 21.83], [7.831, 5.876, 19.161], [6.278, 7.176, 19.011], [9.515, 10.314, 19.608], [2.618, 3.567, 17.98], [3.97, 7.685, 18.157], [2.498, 3.101, 23.359], [6.335, 2.785, 15.979], [4.25, 3.428, 21.542], [7.422, 4.822, 17.518], [2.539, 5.036, 19.625], [4.444, 6.076, 19.189], [5.731, 7.474, 13.487], [9.499, 0.662, 23.297], [4.251, 8.676, 21.544], [0.75, 0.695, 21.345], [4.354, 4.719, 17.738], [7.524, 9.631, 17.694], [7.749, 5.955, 21.349], [6.574, 3.67, 13.497], [10.27, 8.457, 17.315], [9.5, 3.104, 23.356], [5.998, 5.914, 23.301], [5.862, 9.851, 19.702], [7.75, 1.958, 22.926], [0.608, 5.896, 19.129], [7.749, 8.676, 21.542], [2.499, 0.66, 23.295], [4.249, 1.954, 22.927], [7.665, 1.895, 14.326], [2.556, 10.06, 19.7], [8.848, 0.538, 15.557], [0.933, 8.172, 15.705], [8.909, 3.051, 15.526], [9.078, 2.35, 12.851], [3.414, 5.031, 14.91], [5.604, 8.683, 18.109], [6.463, 1.484, 12.512], [1.394, 5.609, 14.853], [2.775, 8.852, 16.62], [9.288, 1.806, 16.859], [4.312, 2.229, 17.701], [0.931, 10.031, 17.541], [4.581, 1.32, 15.762], [7.392, 4.747, 15.385], [8.961, 8.128, 15.569], [0.45, 3.899, 15.58], [2.681, 0.84, 13.235], [3.604, 7.371, 15.202], [2.612, 3.345, 16.0], [3.234, 5.289, 12.909], [9.325, 5.478, 15.052]]}, "run_times": ["melt and quench of 2 cells with the learned potential PET-MAD, 64 runs (164 atoms): 2,304 to 6,166 s each on 4 vCPUs (AMD EPYC, Intel Xeon).", "r²SCAN relaxation, 128 runs (164 atoms): 111 to 1,505 s each on 16 vCPUs (AMD EPYC, Intel Xeon).", "HSE06 single point, 4 runs (164 atoms): 470 to 1,416 s each on 16 vCPUs (AMD EPYC, Intel Xeon)."]}